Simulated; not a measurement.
{"material": "amorphous Zr₆₉Al₁₉Ti₁₂ oxide", "family": "amorphous high-κ oxides", "design": {"base": "Zr", "second": "Ti", "second_percent": 12, "third": "Al", "third_percent": 19, "fourth": null, "fourth_percent": 0, "nitrogen": 0}, "nominal_atomic_percent": {"Al": 6.54, "O": 65.58, "Ti": 4.13, "Zr": 23.75}, "method": "One cell of this glass, which learned potentials quenched from the melt and DFT then relaxed. One cell's values scatter about the glass's. Springs kept the hot anions from pairing. So fast a quench leaves more disorder than a real glass has, and the composition may really crystallise or unmix. VASP then calculated the cells in r²SCAN+rVV10 at one k-point, without spin. A cell counts as relaxed if no force is over 0.15 eV/Å. A learned potential proposes how the ions follow a strain or a field, and directions in which it slides are pinned. That can leave one cell's modulus a fifth too high. The moduli are Voigt's averages, an upper bound. Neighbours are counted within 1.32 times the cation's usual distance to its three nearest anions, and their means are over the cations. The mean bond length averages each kind of bond's median. The formation energy is from the elements' crystals and molecules, whose runs had their own cutoff and k-meshes, with no correction. The electrons' responses are plain r²SCAN's. The spectrum is of independent electrons on a finer mesh, with the empty bands raised by HSE06's shift. Tauc's line is fitted where α is 30,000 to 200,000 per cm, and no gap is given where it ends well below the cells' lowest transitions. The index is at 633 nm, from ε∞ in a finite field, with that spectrum's dispersion.", "check_against_measurements": {"summary": "Against measurements on dense films and bulk glasses of oxides and oxynitrides, this method's mean error, and its root-mean-square error in a change, were: density 1% low and 5% (45 cases); Young's modulus 18% low and 21% (29 cases); index 1% high and 3% (34 cases); dielectric constant κ 3% low and 37% (76 cases); Tauc gap 13% low and 23% (31 cases, and 1 with no value). Over amorphous materials of all sorts, they were 1% high and 2% for 50 bond lengths, and 1% high and 13% for 53 coordination numbers. No formation energy or thermal conductivity was compared.", "properties": {"density": {"bar": "met", "least_change_taken_as_resolved": "12%"}, "Young's modulus": {"bar": "missed, with an error in a change of 21% (23% among films), against a bar of 11% and 64% for predicting no change", "least_change_taken_as_resolved": "26%"}, "refractive index": {"bar": "missed, with an error in a change of 4.1% among films, against a bar of 3.5% and 19% for predicting no change", "least_change_taken_as_resolved": "7%"}, "dielectric constant κ": {"bar": "missed, with an error in a change of 37% (45% among films), against a bar of 15% and 90% for predicting no change", "least_change_taken_as_resolved": "57%"}, "Tauc gap": {"bar": "missed, with an error in a change of 23%, against a bar of 9% and 39% for predicting no change", "least_change_taken_as_resolved": "26%"}, "mean bond length": {"bar": "missed, with an error in a change of 2.7% among films, against a bar of 2% and 22% for predicting no change", "least_change_taken_as_resolved": "4%"}, "mean coordination number": {"bar": "missed, with an error in a change of 13% (15% among films), against a bar of 10% and 69% for predicting no change", "least_change_taken_as_resolved": "17%"}}}, "known_limit": "In the comparison with measurements, five of nine films with much La or Zr had a calculated κ of 1.6 to 1.8 times the measured one, though two of LaLuO₃ had a third too little. So a rise in κ that comes from adding either may not be real.", "atoms_in_the_cell": {"Al": 6, "O": 65, "Ti": 5, "Zr": 23}, "density_g_per_cm3": 5.225, "youngs_modulus_gpa": 158.441, "mean_coordination": 6.441, "mean_bond_length_angstrom": 2.078, "formation_energy_ev_per_atom": -3.542, "bulk_modulus_gpa": 132.416, "shear_modulus_gpa": 60.912, "failures": [], "structure_from_the_learned_potential": {"cubic_cell_side_angstrom": 10.411, "positions_angstrom": {"Al": [[6.059, 7.227, 7.129], [7.905, 2.592, 9.068], [0.86, 7.876, 1.356], [6.933, 5.188, 8.806], [6.081, 7.261, 3.889], [1.384, 5.627, 9.467]], "O": [[2.456, 8.38, 0.527], [5.607, 6.439, 8.733], [7.156, 5.968, 1.185], [10.174, 2.144, 1.505], [2.413, 9.64, 8.622], [5.179, 3.807, 0.938], [8.152, 6.641, 9.417], [8.904, 1.184, 9.346], [2.754, 4.05, 7.048], [0.435, 6.86, 10.386], [4.495, 8.293, 7.043], [3.938, 1.965, 9.093], [0.286, 3.405, 7.432], [0.814, 0.92, 6.937], [5.969, 8.913, 9.138], [5.776, 0.482, 7.206], [2.921, 6.483, 8.936], [1.409, 3.207, 5.076], [7.747, 2.897, 7.292], [0.339, 5.817, 8.022], [1.777, 7.352, 6.422], [9.055, 3.972, 5.131], [1.166, 1.52, 9.766], [2.888, 5.431, 5.121], [7.924, 4.125, 9.903], [5.057, 1.229, 2.365], [9.698, 7.14, 2.121], [5.549, 3.979, 8.693], [5.294, 3.377, 6.07], [9.007, 4.461, 2.328], [2.997, 1.899, 1.002], [4.821, 8.706, 4.369], [4.703, 7.234, 0.407], [1.691, 3.499, 2.311], [3.549, 1.688, 6.767], [6.478, 0.306, 4.67], [8.191, 0.025, 2.745], [1.383, 1.307, 3.422], [2.79, 5.61, 1.074], [0.416, 9.695, 1.434], [6.452, 1.542, 9.233], [10.339, 9.248, 5.016], [6.827, 2.982, 3.765], [3.786, 3.654, 3.543], [4.306, 6.604, 3.275], [9.922, 8.813, 8.021], [3.009, 10.127, 2.436], [7.461, 8.328, 7.07], [7.794, 7.894, 4.27], [7.035, 5.518, 3.783], [8.077, 9.38, 10.395], [2.622, 9.523, 5.345], [9.384, 1.488, 4.481], [5.568, 6.479, 5.591], [7.454, 5.631, 7.146], [0.193, 4.373, 10.368], [6.095, 8.278, 2.215], [9.716, 6.474, 5.729], [3.85, 1.472, 4.519], [8.471, 0.31, 6.647], [7.271, 2.019, 1.324], [0.608, 5.283, 3.848], [4.305, 10.074, 0.18], [1.904, 7.76, 2.958], [2.392, 3.994, 9.567]], "Ti": [[5.206, 2.26, 7.769], [3.101, 1.936, 2.903], [3.445, 3.277, 5.454], [1.234, 2.992, 0.545], [6.713, 1.27, 3.101]], "Zr": [[8.381, 9.788, 4.801], [2.287, 0.014, 0.297], [3.537, 7.35, 5.407], [6.728, 7.827, 0.334], [1.145, 9.301, 7.006], [3.941, 8.305, 9.127], [10.389, 3.055, 3.51], [2.585, 5.288, 3.002], [9.525, 2.089, 6.413], [1.399, 9.747, 3.708], [9.227, 5.696, 0.566], [9.078, 0.499, 0.95], [3.985, 8.309, 2.082], [7.511, 10.069, 8.366], [1.993, 2.363, 7.987], [4.153, 5.174, 9.957], [6.907, 4.111, 2.012], [7.011, 4.317, 5.575], [4.628, 10.384, 5.621], [1.008, 5.1, 6.126], [9.177, 7.03, 7.592], [5.106, 1.713, 0.375], [9.093, 6.2, 3.815]]}}, "structure_relaxed_by_dft": {"cubic_cell_side_angstrom": 10.4, "positions_angstrom": {"Al": [[6.058, 7.221, 7.116], [7.891, 2.592, 9.079], [0.868, 7.863, 1.348], [6.932, 5.183, 8.793], [6.076, 7.247, 3.877], [1.381, 5.619, 9.463]], "O": [[2.466, 8.365, 0.527], [5.584, 6.416, 8.7], [7.158, 5.975, 1.196], [10.149, 2.148, 1.514], [2.42, 9.634, 8.61], [5.171, 3.802, 0.933], [8.134, 6.63, 9.405], [8.895, 1.189, 9.343], [2.761, 4.056, 7.055], [0.432, 6.864, 10.364], [4.496, 8.289, 7.022], [3.935, 1.961, 9.087], [0.292, 3.413, 7.417], [0.81, 0.926, 6.935], [5.976, 8.883, 9.119], [5.77, 0.489, 7.197], [2.912, 6.478, 8.925], [1.433, 3.191, 5.069], [7.739, 2.915, 7.308], [0.34, 5.818, 8.017], [1.773, 7.329, 6.4], [9.034, 3.98, 5.11], [1.158, 1.516, 9.75], [2.91, 5.397, 5.117], [7.9, 4.121, 9.924], [5.049, 1.243, 2.38], [9.71, 7.129, 2.125], [5.558, 3.962, 8.69], [5.288, 3.37, 6.063], [9.0, 4.456, 2.331], [2.982, 1.888, 0.997], [4.81, 8.686, 4.356], [4.711, 7.217, 0.405], [1.68, 3.502, 2.301], [3.552, 1.69, 6.76], [6.455, 0.3, 4.665], [8.186, 0.014, 2.761], [1.358, 1.299, 3.399], [2.779, 5.612, 1.063], [0.432, 9.686, 1.432], [6.45, 1.528, 9.229], [10.328, 9.242, 5.015], [6.814, 2.984, 3.759], [3.782, 3.645, 3.528], [4.307, 6.586, 3.267], [9.917, 8.806, 7.995], [3.014, 10.123, 2.449], [7.454, 8.333, 7.038], [7.784, 7.877, 4.268], [7.012, 5.519, 3.759], [8.078, 9.369, 10.393], [2.609, 9.505, 5.327], [9.364, 1.492, 4.483], [5.568, 6.455, 5.583], [7.449, 5.635, 7.136], [0.189, 4.371, 10.361], [6.092, 8.278, 2.221], [9.703, 6.475, 5.723], [3.813, 1.461, 4.519], [8.458, 0.326, 6.652], [7.259, 1.991, 1.318], [0.617, 5.279, 3.859], [4.316, 10.054, 0.199], [1.91, 7.737, 2.943], [2.384, 3.988, 9.564]], "Ti": [[5.208, 2.257, 7.758], [3.087, 1.926, 2.907], [3.422, 3.288, 5.439], [1.23, 2.981, 0.546], [6.712, 1.272, 3.103]], "Zr": [[8.362, 9.771, 4.82], [2.285, 0.006, 0.278], [3.534, 7.33, 5.392], [6.734, 7.829, 0.351], [1.153, 9.307, 6.988], [3.95, 8.285, 9.12], [10.374, 3.056, 3.505], [2.581, 5.289, 2.99], [9.509, 2.108, 6.412], [1.377, 9.731, 3.677], [9.224, 5.694, 0.569], [9.059, 0.503, 0.96], [3.985, 8.306, 2.081], [7.501, 10.066, 8.359], [1.997, 2.36, 7.978], [4.153, 5.166, 9.934], [6.902, 4.112, 1.998], [6.98, 4.329, 5.557], [4.615, 10.361, 5.618], [1.017, 5.116, 6.127], [9.164, 7.023, 7.581], [5.095, 1.697, 0.382], [9.086, 6.188, 3.82]]}}, "run_times": ["melt and quench on the learned potential PET-MAD-S 1.6 (with VASP's single points, to correct its pressure), 6 runs (96 to 104 atoms): 4,837 to 7,237 s each on 4 vCPUs (AMD EPYC, Intel Xeon).", "r²SCAN+rVV10 relaxation in VASP, 6 runs (96 to 104 atoms): 248 to 662 s each on 16 vCPUs (AMD EPYC, Intel Xeon).", "r²SCAN response to a field in VASP, 4 runs (96 to 104 atoms): 1,188 to 2,237 s each on 16 vCPUs (AMD EPYC, Intel Xeon).", "r²SCAN+rVV10 force constants in VASP, 4 runs (96 to 104 atoms): 569 to 934 s each on 16 vCPUs (AMD EPYC, Intel Xeon).", "r²SCAN+rVV10 elastic constants in VASP, 6 runs (96 to 104 atoms): 644 to 1,205 s each on 16 vCPUs (AMD EPYC, Intel Xeon).", "HSE06 levels in VASP, 4 runs (96 to 104 atoms): 251 to 308 s each on 16 vCPUs (AMD EPYC).", "r²SCAN optical spectrum in VASP, 4 runs (96 to 104 atoms): 689 to 1,149 s each on 16 vCPUs (AMD EPYC, Intel Xeon)."]}